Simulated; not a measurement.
{"formula": "YB3O6", "space_group": "Ibam", "property": "point defect", "of": {"defect": "interstitial Y"}, "method": {"name": "HSE06 supercell at one k-point, with the atoms held where r²SCAN left them after a search in PBEsol, and corrected for its size", "program": "VASP 6.6.1, with our DFT code for the band gap and the permittivities, and pydefect 0.10.1 for the correction"}, "notes": ["Charges from +3 to −3 were calculated, in a supercell of 80 atoms whose images lie 9.8 Å apart. There, at one mean-value k-point, away from Γ, VASP relaxed 16 defect structures with PBEsol, and then, with r²SCAN, the best at each charge that the defect held. A relaxation stops, often at its first step in the second functional, once it is predicted to gain under 4 meV more in the first or 8 meV in the second, and that gain is counted. One that runs out of steps may have up to 50 meV left. The size correction (after Kumagai and Oba) uses a static permittivity of 7.4 to 8.9 by axis.", "Each charge's spin was chosen at a k-point that splits degenerate levels, and in PBEsol unless another came close there, so a higher one may be the true one. Only its likeliest places were calculated, so a lower one may have been missed. Only the nearest neighbours are listed, so longer bonds may be left out.", "The remaining notes are on the crystal's structure and ground state.", "The gap in r²SCAN is typically 20 to 30% too narrow, by our tests."], "caution": "Some of these results are doubtful; see the notes after them.", "structure": {"cell": {"a": 6.062, "b": 8.327, "c": 7.759}, "sites": [["Y", "4a", 0, 0, 0.25], ["B", "4b", 0.5, 0, 0.25], ["B", "8j", 0.1199, 0.3142, 0], ["O", "8j", 0.0664, 0.1588, 0], ["O", "16k", 0.1529, 0.3997, 0.1519]], "relaxed_in": "r²SCAN", "starting_structure": "a calculated one from the Materials Project"}, "values": {"host_band_gap_eV": 6.93, "stable_charges": null, "transition_levels": [{"charges": "+3/+1", "above_valence_band_eV": 3.81, "below_conduction_band_eV": 3.12}, {"charges": "+1/0", "above_valence_band_eV": 5.11, "below_conduction_band_eV": 1.82}, {"charges": "0/-2", "above_valence_band_eV": null, "below_conduction_band_eV": null}, {"charges": "-2/-3", "above_valence_band_eV": 5.97, "below_conduction_band_eV": 0.96}]}, "ground_state": {"method": "r²SCAN", "program": "our DFT code", "energy_above_hull_meV_per_atom": 0, "magnetic_order": "none"}, "notes_on_the_results": {"notes": ["VASP then ran HSE06 on seven of the defect's structures and on the perfect cell, with the atoms held. Those are the states that were stable in r²SCAN or might become so, and the hybrid hasn't tested any other charge. The valence-band top is the perfect cell's highest level, moved by r²SCAN's step from its k-point to the true top, and the gap of 6.9 eV is HSE06's by our DFT code.", "The study in r²SCAN has these doubts. The closed shell at a charge of −1 came out unstable beside a stable open one, from whose structure it wasn't started. So a lower form or spin of it may have been missed, and its energy and levels aren't settled. The hybrid ran only on its structures, so a level beside a charge of −1 isn't settled here either.", "As the Fermi level rises through the gap, the defect's charge seems to go from +3 to +1, then 0, then −2, then −3. (+3/+1) lies 3.81 eV above the valence-band top and 3.12 eV below the conduction-band bottom. It takes more than one electron at once (negative U), and there the charge +2 lies 0.46 eV higher. (+1/0) lies 5.11 eV above the valence-band top and 1.82 eV below the conduction-band bottom. (0/−2) isn't settled, and came out 5.74 eV above the valence-band top and 1.19 eV below the conduction-band bottom. It takes more than one electron at once (negative U), and there the charge −1 lies 1.56 eV higher. (−2/−3) lies 5.97 eV above the valence-band top and 0.96 eV below the conduction-band bottom.", "Counting from the valence-band top, the study from r²SCAN's energies, in the same gap, has (+3/+1) at 3.74 eV; (+1/0) at 5.08 eV; (0/−2) at 5.62 eV; (−2/−3) at 6.00 eV. Not all of that study's levels are settled.", "At a charge of +3, it has 9 O at 2.16 to 2.61 Å and 3 B at 2.47 to 2.62 Å, and 2 O atoms have moved 0.8 to 0.9 Å off their sites. At a charge of +1, it has 6 O at 2.08 to 2.33 Å, and 2 B atoms have moved 0.7 to 0.9 Å away from it. At a charge of 0, with one unpaired electron and 92% of the atoms' spin on two Y, it has 6 O at 2.16 to 2.35 Å and 1 B at 2.63 Å, and 2 B atoms have moved 0.7 to 0.9 Å away from it. At a charge of −2, with one unpaired electron and 74% of the atoms' spin on one Y and one B, it has 6 O at 2.14 to 2.49 Å and 4 B at 2.38 to 2.60 Å, and one B atom has moved 1.3 Å away from it. At a charge of −3, it has 7 O at 2.14 to 2.56 Å and 5 B at 2.27 to 2.61 Å, and one B atom has moved 1.4 Å away from it.", "HSE06 often makes so wide a gap too narrow, by a few tenths of an eV or, in the widest, by over 2 eV, so levels may lie further from one edge or both than is given, and one just inside the true gap may be missed.", "Another form of this crystal is 1 meV per atom lower, so this one may be unstable to a distortion that this supercell can't hold.", "The remaining notes are on the crystal's structure and ground state.", "The crystal's relaxation began in space group C2/c with 20 atoms in the primitive cell, and ended within 0.03 Å of the higher symmetry of space group Ibam."], "on_the_method": {"known_error": "This sort of defect wasn't checked systematically, but donors' levels deeper than 0.1 eV were 0.3 eV from measured ones on average, and anion vacancies' 0.5 eV."}}, "run_times": {"this_property": ["Our DFT code, r²SCAN single point (20 atoms, 45 k-points): 13 s on 4 vCPUs (Intel Xeon).", "Our DFT code, r²SCAN single point (20 atoms, 6×6×6 k-mesh): 7 s on 16 vCPUs (AMD EPYC).", "Our DFT code, HSE06 single point with band energies (20 atoms, 3×3×3 k-mesh, bands at 1 k-point): 21 s on 16 vCPUs (AMD EPYC).", "Our DFT code, r²SCAN single point with band energies (20 atoms, 100 k-points, bands at 4 k-points): 10 s on 4 vCPUs (Intel Xeon).", "Our DFT code, r²SCAN DFPT Γ-point phonons, permittivity and Born charges with their ground state (20 atoms, 45 k-points, further k-points of its own for the field's response): 19 s on 16 vCPUs (AMD EPYC).", "pydefect, finite-size charge corrections, 29 runs: 2 to 3 s each on 4 vCPUs, summing to 76 s.", "Its runs, timed or not, include those on the perfect crystal, and the semilocal search for the defect's structures."]}}